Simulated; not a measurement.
{"formula": "Sc6Ga2C", "space_group": "P4/mmm", "property": "a calculation that gave no result", "of": {"calculation": "magnetocrystalline anisotropy", "settings": {"functional": "r2SCAN", "self-consistent": false}}, "method": {"name": "magnetocrystalline anisotropy, for the crystal as relaxed in r²SCAN", "program": "dft"}, "notes": ["The remaining notes are on the crystal's structure and ground state.", "r²SCAN can give a metal moments that are too large, or that the real one lacks, and can choose the wrong order."], "structure": {"cell": {"a": 4.446, "c": 8.831}, "sites": [["Sc", "2e", 0, 0.5, 0.5], ["Sc", "2f", 0, 0.5, 0], ["Sc", "2g", 0, 0, 0.2496], ["Ga", "2h", 0.5, 0.5, 0.2536], ["C", "1a", 0, 0, 0]], "relaxed_in": "r²SCAN", "starting_structure": "a calculated one, made by putting other elements into a structure from the Materials Project or the Crystallography Open Database and relaxing it with the learned potential PET-OMat"}, "ground_state": {"method": "r²SCAN", "program": "dft", "energy_above_hull_meV_per_atom": 35, "magnetic_order": "ferromagnetic"}, "notes_on_the_results": {"notes": ["The anisotropy is not settled, since the spins' response to spin–orbit coupling could not be solved."]}, "run_times": {"this_calculation": ["r²SCAN single point with force-theorem magnetic anisotropy, stopped by an error (9 atoms, 216 k-points, spin-polarised): 15 s on 16 vCPUs (AMD EPYC)."]}}